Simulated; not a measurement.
{"formula": "Nd2Zr2O7", "space_group": "Fd-3m", "property": "the electronic and static permittivities, Born charges and optical vibrations at Γ", "method": {"name": "the dielectric response, starting from the crystal as relaxed in r²SCAN+rVV10", "program": "our DFT code", "run_in": "r²SCAN+rVV10", "as_run": ["Our DFT code calculated the response to a field by perturbation theory in r²SCAN, and the vibrations at Γ from displacements in r²SCAN+rVV10, for the relaxed crystal."], "by_quantity": ["birefringence: r²SCAN, of the electrons alone, at long wavelengths; in size", "electronic permittivity: r²SCAN", "refractive index: r²SCAN, of the electrons alone, at long wavelengths"], "in_general": "Perturbation theory gives the electronic permittivity and, except in most magnets, the Born charges. Where it can't take the ground state's functional, another stands in. Harmonic vibrations give the ions' part. Against measurements, r²SCAN's electronic permittivity was typically 5% off (HSE06's 2%), at worst 31% high or 66% low, and the top frequency 3%. Across 120 crystals, r²SCAN's static permittivity was typically 4% off below 20, and 21% above. Our DFT code gives the electrons' response and force constants. A repeat uses VASP. Our own scripts take slopes where runs give only forces or Berry phases, impose symmetry and sum rules, find the modes, and apply Gonze and Lee's formulas.", "caveats": ["Our PAW files hold the 4f electrons of Nd in the core, as those of a trivalent ion, so its 4f moments and levels are left out unless a method treats that shell by name."]}, "notes": ["Our DFT code calculated the response to a field by perturbation theory in r²SCAN, and the vibrations at Γ from displacements in r²SCAN+rVV10, for the relaxed crystal."], "structure": {"origin_choice": 2, "cell": {"a": 10.681}, "sites": [["Nd", "16c", 0, 0, 0], ["Zr", "16d", 0.5, 0.5, 0.5], ["O", "8a", 0.125, 0.125, 0.125], ["O", "48f", 0.4153, 0.125, 0.125]], "relaxed_in": "r²SCAN+rVV10", "starting_structure": "a measured one from the Crystallography Open Database"}, "values": {"electronic_permittivity": "4.45 (in r²SCAN)", "static_permittivity": 30.6, "refractive_index": "2.109 (in r²SCAN)", "birefringence": "0 (in r²SCAN)", "lowest_optical_vibration_at_Γ_in_cm⁻¹": 52, "highest_vibration_at_Γ_without_the_longitudinal_shift_in_cm⁻¹": 758, "highest_vibration_at_Γ_with_the_longitudinal_shift_in_cm⁻¹": 758}, "notes_on_the_results": {"notes": ["Electronic permittivity ε∞, with the ions held: 4.45. Well below the gap and above the vibrations, the mean gives a refractive index of 2.109.", "Born charges in e, as means over directions: Nd +4.10, Zr +5.62 (principal values +4.91, +5.98 and +5.98), O1 −2.80, O2 −2.77 (principal values −3.93, −2.46 and −1.93).", "Static permittivity, with the ions free and the cell held: 30.6. Of the 26.2 that the ions add to the mean, 8.63 comes from the vibration at 194 cm⁻¹ (kinetic energy 48% Zr and 42% O), 7.34 from that at 333 cm⁻¹ (51% Zr and 40% O) and 7.16 from that at 126 cm⁻¹ (83% Nd and 12% O). The lowest vibration that adds 0.1 or more is at 97 cm⁻¹ (49% Zr, 40% Nd and 12% O), and adds 2.19. The polar vibrations' mean frequency, weighted by what each adds and taken over inverse squares, is 163 cm⁻¹.", "Optical vibrations at Γ, without the longitudinal shift, run from 52 to 758 cm⁻¹, and number 63. The lowest one's kinetic energy is 99% Nd, and the highest one's 100% O. With the field that a long polar wave brings, the polar vibrations reach 674 cm⁻¹ at most, so the highest frequency is still the 758 of one that isn't polar."]}, "run_times": {"this_calculation": ["Our DFT code, r²SCAN+rVV10 finite-difference Γ-point phonons with their ground state (22 atoms, 3×3×3 k-mesh): 2.8 min on 16 vCPUs (Intel Xeon).", "Our DFT code, r²SCAN DFPT permittivity and Born charges with their ground state (22 atoms, 3×3×3 k-mesh, 4×4×4 k-mesh for the field's response in a reduced basis): 4.1 min on 16 vCPUs (AMD EPYC).", "Together these used 1.8 vCPU-hours."]}}